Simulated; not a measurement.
{"formula": "CuCdAlTe3", "space_group": "Cm", "property": "surface energy and band edges", "of": {"face": "(0 0 1)", "terminations": ["half a plane of Cu, with Te at 1.23 Å beneath it as cut", "half a plane of Cu, with Te at 0.67 Å beneath it as cut"]}, "method": {"name": "r²SCAN+rVV10 on a slab", "program": "dft"}, "notes": ["The cut leaves half of one plane on each side, and a face that ends in a whole plane can have very different values.", "The cut breaks 6.4 Cu–Te (2.55 to 2.59 Å) and 3.2 Cd–Te (2.85 Å) bonds per nm², for the two new faces together.", "The slab's two sides differ, so its energy and stress are their means, and any pair of numbers is in the order of the terminations.", "The slab is bare and stoichiometric. A learned potential (PET-OMat) chose its cut.", "The values leave out spin–orbit coupling.", "The remaining notes are on the crystal's structure and ground state.", "r²SCAN+rVV10 puts Cu's and Ag's filled d levels too high, so such a compound's gap is typically 0.6 to 1.1 eV too narrow, and can close."], "caution": "Some of these results are doubtful; see the notes after them.", "values": {"mean_surface_energy_J_per_m2": null, "ionisation_energy_eV": null, "electron_affinity_eV": null}, "structure": {"cell": {"a": 14.451, "b": 4.342, "c": 6.21, "beta": 115.33}, "sites": [["Cu", "2a", 0, 0, 0], ["Cd", "2a", 0.3326, 0, 0.3168], ["Al", "2a", 0.6598, 0, 0.6341], ["Te", "2a", 0.1513, 0, 0.8802], ["Te", "2a", 0.5046, 0, 0.2199], ["Te", "2a", 0.8347, 0, 0.606]], "relaxed_in": "r²SCAN+rVV10", "starting_structure": "a calculated one, made by putting other elements into a structure from the Materials Project or the Crystallography Open Database and relaxing it with the learned potential PET-OMat", "slab": {"atoms": 48, "thickness_A": 22.5, "surface_cell": {"a": 7.54, "b": 8.68, "gamma": 106.7}}}, "ground_state": {"method": "r²SCAN+rVV10", "program": "dft", "energy_above_hull_meV_per_atom": 16, "magnetic_order": "none"}, "notes_on_the_results": {"notes": ["As cut, the slab seems to have an electric field inside, from a polar cut or from charge that passes between its sides, and it wasn't relaxed. Another termination of this face needn't have one. Such a field tilts a slab's levels, and makes its energy depend on its thickness. So its figures are unreliable, and none is given as a value."], "on_the_method": {"known_error": "None applies, since it gives no value."}}, "run_times": {"this_property": ["The learned potential PET-OMat, first guess at the structure, which DFT may not use (6 atoms): 8 s on 4 vCPUs (Intel Xeon).", "The learned potential PET-OMat, screening and relaxations of candidate slabs, 5 runs (at most 128 atoms): from 33 s (1 face) to 3.1 min (14 faces) on 16 vCPUs, summing to 6.8 min.", "r²SCAN+rVV10 relaxation in a fixed cell (30 atoms, 8 k-points, cell with vacuum, 5 steps): 5 s on one H100 GPU.", "r²SCAN+rVV10 relaxation in a fixed cell (48 atoms, 8 k-points, cell with vacuum, 6 steps): 1.8 min on 16 vCPUs (AMD EPYC).", "r²SCAN+rVV10 single point, 20 runs: from 15 s (12 atoms, 96 k-points) to 3.9 min (48 atoms, 56 k-points, cell with vacuum) on 16 vCPUs (AMD EPYC), summing to 28 min.", "r²SCAN+rVV10 single point, 4 runs (6 atoms): from 26 s (168 k-points) to 33 s (210 k-points) on 4 vCPUs, summing to 2.0 min.", "r²SCAN+rVV10 single point with band energies (48 atoms, 15 k-points, bands at 17 k-points, cell with vacuum): 2.8 min on 16 vCPUs (AMD EPYC).", "r²SCAN+rVV10 single point with band energies, 2 runs (6 atoms, bands at 1 k-point): 10 s (72 k-points) and 15 s (135 k-points) on 4 vCPUs (AMD EPYC).", "HSE06 single point with band energies (6 atoms, 72 k-points, bands at 2 k-points): 18 s on 16 vCPUs (AMD EPYC).", "HSE06 single point (30 atoms, 6 k-points, cell with vacuum): 17 min on 16 vCPUs (AMD EPYC).", "Together these used 15 vCPU-hours and 5 s of an H100.", "These runs were for 7 cuts of its faces together."]}}